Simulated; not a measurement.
{"material": "amorphous SiO₂/largely crystalline HfO₂ with an oxide layer of 75% Be and 25% Ga", "family": "dipole layers between amorphous silica and largely crystalline hafnia", "design": {"dopant": "Ga", "codopant": "Be", "share": 75}, "added_cations_1e14_per_cm2": {"Be": 5.44, "Ga": 1.81}, "method": "Learned potentials made this structure. NEP89 quenched the two films, and PET-MAD relaxed them, and then, with every mass set to 25 u, melted the middle of the stack at 5000 K, held it at 3200 K for 4.5 ps, cooled it to 1400 K in 9 ps and then to 100 K, and relaxed it. r²SCAN at 500 eV (PAW, Γ point, dipole correction) then relaxed it for up to 12 steps, towards 0.12 eV/Å. Atoms tagged 0 stayed where the potentials put them, and those tagged 2 moved as one body. The undoped stacks' and crystalline oxides' values were calculated beforehand in the DFT code, with the same PAW files. A threshold shift is the vacuum step of a blank, which is the same stack with a layer of HfO₂, less this stack's.", "check_against_measurements": "This method missed its check: for six elements, differences between mean shifts were 0.32 V off, where 0.25 was allowed and predicting no change gives 0.44. That supports a large change's direction, and not its size. The other quantities are unchecked. No measured shift was compared for Be. No measured shift was compared for Ga.", "limits": "There is no silicon channel, gate metal or fixed charge, and the layer was put at the interface by hand. The potentials have no explicit long-range electrostatics. PET-MAD's energies favour large dipoles more than r²SCAN's do, so it probably exaggerates differences between layers. The slab's free faces can set its gap. The melt's height is fixed by an assumed volume for each oxide, which the added thickness mostly repeats.", "note": "This is one small glass. Its step scatters from glass to glass by 0.6 to 1.2 V, depending on the layer, so only the mean of many is a prediction. A state's shares are as the DFT code divides it among the atoms, and another division would give other shares.", "zero_of_the_shifts": "The blank only adds HfO₂ to HfO₂, which should shift nothing, yet its vacuum step lies 0.26 ± 0.05 V from that of the stack with no layer, for an unknown cause. So the zero of these shifts is unsure by about that much, and those from the blank were mostly more negative than the measured ones.", "threshold_shift_of_all_cells_V": {"mean": 0.144, "standard_error": 0.078, "cells": 127, "mean_from_the_stack_with_no_layer": 0.412}, "r2SCAN": {"vacuum_step_hafnia_less_silica_eV": -1.099, "slab_gap_eV": 4.201, "highest_filled_state_shares": {"O": 0.95, "Si": 0.0, "Hf": 0.05, "Be": 0.0, "Ga": 0.0}, "lowest_empty_state_shares": {"O": 0.39, "Si": 0.0, "Hf": 0.59, "Be": 0.0, "Ga": 0.02}, "threshold_shift_V": -0.797, "largest_force_left_eV_per_angstrom": 0.101, "dopants": {"Be": {"effective_coordination_number": 3.64, "oxygen_bond_angstrom": 1.634, "share_of_its_oxygens_on_Si": 0.39, "share_of_its_oxygens_on_Hf": 0.83}, "Ga": {"effective_coordination_number": 4.4, "oxygen_bond_angstrom": 1.889, "share_of_its_oxygens_on_Si": 0.44, "share_of_its_oxygens_on_Hf": 0.89}}, "Si_O_Si_bridges": 40, "oxygens_on_one_Si": 16, "O_O_bonds": 0}, "structure_from_the_learned_potentials": {"cell_angstrom": [10.5, 10.5, 28.0], "elements": "O O O O Si Si O Si Si Si Si O O Si O O O O Si O O O Si O O O Si Si O Si Si Si Si O O O O Si O O O Si O Si O O O O Si O O O O O O Si Si O Si O O O O O Si O O O O Si O O Hf O O O O O O O O O O O O O O Hf O Hf O Hf O O Hf O O O O O Hf Hf O Hf O O O O O Hf O Hf Hf Hf O Hf O Hf O Hf O O O O O O Hf Hf Hf O Hf O O O Hf Hf Hf O O O O Hf Hf O Be Be Be O O O O O O Be Be Ga O Be O O Ga", "tags": "11100110101111110100100100100100010101110111101110000011010011101010010111211112112221122211221212112121222222211222121212121112221211212112111211111111111111111", "positions_angstrom": [[1.901, 3.243, 10.785], [2.91, 7.342, 13.471], [4.881, 2.234, 12.355], [1.158, 9.436, 7.441], [10.282, 9.322, 8.248], [6.601, 6.025, 12.678], [1.146, 9.944, 14.669], [3.871, 9.848, 6.756], [1.32, 1.766, 11.093], [7.702, 5.45, 6.707], [3.478, 0.391, 9.608], [7.72, 2.62, 14.829], [1.106, 5.604, 11.377], [9.33, 6.184, 15.428], [3.986, 6.716, 11.02], [10.208, 1.936, 11.006], [6.388, 6.367, 6.508], [0.448, 8.194, 12.271], [8.786, 3.986, 9.1], [4.925, 8.612, 6.586], [10.271, 4.452, 9.527], [4.45, 1.598, 9.077], [5.206, 7.167, 7.268], [8.847, 9.718, 11.896], [5.641, 7.363, 8.834], [8.546, 9.056, 5.668], [4.947, 3.528, 13.349], [4.771, 2.083, 7.564], [7.656, 3.997, 5.972], [1.294, 4.605, 10.126], [1.164, 9.407, 5.83], [3.706, 4.853, 8.164], [9.131, 0.048, 6.07], [4.849, 4.913, 9.32], [3.899, 6.18, 7.228], [8.026, 3.37, 10.368], [9.299, 10.493, 7.7], [8.92, 2.735, 11.565], [7.625, 10.394, 14.226], [6.424, 4.4, 13.197], [9.624, 7.906, 7.787], [9.844, 8.684, 11.166], [3.875, 4.711, 12.887], [7.754, 0.117, 12.633], [3.985, 0.012, 11.131], [0.422, 7.996, 5.421], [1.938, 0.846, 9.904], [6.454, 6.039, 11.07], [5.256, 6.312, 10.029], [3.931, 3.467, 7.332], [6.352, 2.299, 7.432], [4.395, 0.877, 6.52], [0.125, 0.099, 5.364], [2.744, 9.601, 5.571], [10.35, 5.409, 16.452], [1.301, 1.029, 14.161], [9.46, 7.758, 6.151], [9.19, 7.251, 10.808], [7.792, 2.586, 6.778], [8.871, 6.288, 5.931], [9.141, 4.029, 12.539], [6.299, 10.364, 11.988], [7.982, 6.577, 13.114], [8.246, 1.367, 5.788], [4.896, 0.574, 12.38], [8.867, 2.793, 7.989], [1.674, 1.138, 12.561], [2.251, 5.004, 8.862], [7.91, 5.144, 8.312], [3.833, 6.334, 12.59], [3.472, 9.816, 8.343], [10.454, 9.38, 9.846], [6.286, 2.833, 16.77], [8.215, 9.621, 18.804], [1.525, 9.532, 22.633], [6.061, 8.676, 15.619], [0.065, 2.018, 14.476], [8.434, 7.272, 16.183], [4.059, 6.482, 16.387], [6.767, 6.034, 22.636], [0.63, 5.773, 18.781], [10.298, 6.73, 14.19], [1.839, 7.782, 20.816], [9.582, 9.537, 22.584], [9.579, 6.041, 22.591], [10.373, 8.806, 17.854], [3.193, 2.734, 18.959], [5.62, 0.784, 22.205], [4.37, 4.292, 20.623], [8.212, 6.038, 21.114], [2.184, 7.719, 18.131], [2.219, 2.418, 17.187], [4.369, 0.784, 20.618], [7.095, 4.286, 20.82], [4.21, 7.973, 15.174], [7.094, 0.786, 20.82], [2.467, 4.215, 16.52], [4.325, 6.044, 22.581], [8.835, 2.448, 19.112], [4.883, 2.944, 14.848], [5.623, 4.286, 22.208], [4.782, 0.675, 18.534], [7.093, 7.786, 20.823], [7.172, 8.312, 17.413], [1.842, 0.784, 20.816], [9.622, 0.786, 20.63], [9.581, 2.536, 22.585], [6.768, 9.536, 22.636], [1.84, 4.288, 20.811], [2.957, 9.534, 21.1], [4.326, 9.537, 22.573], [9.504, 3.104, 15.786], [1.66, 9.329, 17.052], [0.377, 0.784, 22.211], [9.621, 4.288, 20.631], [5.619, 7.785, 22.209], [8.907, 1.168, 16.525], [0.378, 4.285, 22.212], [5.289, 6.798, 13.327], [0.375, 7.783, 22.214], [5.649, 9.399, 18.352], [1.524, 6.031, 22.634], [3.537, 5.783, 18.807], [1.524, 2.538, 22.627], [8.545, 6.192, 18.954], [1.031, 0.676, 17.665], [9.52, 0.671, 18.358], [2.96, 6.036, 21.103], [8.21, 9.536, 21.112], [4.327, 2.537, 22.572], [9.474, 4.353, 18.538], [6.768, 2.536, 22.632], [5.154, 4.225, 17.688], [4.078, 1.512, 16.838], [8.212, 2.536, 21.111], [1.855, 5.969, 17.118], [2.959, 2.537, 21.098], [6.224, 1.956, 18.52], [2.496, 1.623, 15.086], [9.622, 7.783, 20.63], [1.7, 7.63, 15.716], [9.848, 6.104, 12.265], [4.14, 7.956, 18.514], [4.369, 7.784, 20.62], [4.091, 1.498, 15.188], [7.897, 3.877, 13.83], [4.136, 4.194, 18.963], [8.669, 4.828, 14.817], [4.672, 0.164, 13.997], [3.151, 9.756, 19.009], [8.04, 1.683, 12.367], [0.21, 3.07, 17.46], [5.916, 6.905, 17.985], [7.775, 1.052, 15.35], [4.959, 5.713, 17.498], [1.122, 8.14, 14.0], [3.65, 9.238, 16.526], [6.148, 10.195, 15.011], [8.033, 3.862, 17.155], [6.368, 0.826, 16.068], [10.092, 7.324, 18.865]]}, "structure_after_r2SCAN": {"cell_angstrom": [10.5, 10.5, 28.0], "elements": "O O O O Si Si O Si Si Si Si O O Si O O O O Si O O O Si O O O Si Si O Si Si Si Si O O O O Si O O O Si O Si O O O O Si O O O O O O Si Si O Si O O O O O Si O O O O Si O O Hf O O O O O O O O O O O O O O Hf O Hf O Hf O O Hf O O O O O Hf Hf O Hf O O O O O Hf O Hf Hf Hf O Hf O Hf O Hf O O O O O O Hf Hf Hf O Hf O O O Hf Hf Hf O O O O Hf Hf O Be Be Be O O O O O O Be Be Ga O Be O O Ga", "tags": "11100110101111110100100100100100010101110111101110000011010011101010010111211112112221122211221212112121222222211222121212121112221211212112111211111111111111111", "positions_angstrom": [[1.93, 3.232, 10.75], [3.01, 7.359, 13.396], [4.983, 2.248, 12.265], [1.158, 9.436, 7.441], [10.282, 9.322, 8.248], [6.69, 6.031, 12.609], [1.29, 9.986, 14.605], [3.871, 9.848, 6.756], [1.35, 1.756, 11.041], [7.702, 5.45, 6.707], [3.499, 0.383, 9.602], [7.854, 2.644, 14.775], [1.18, 5.594, 11.37], [9.492, 6.208, 15.354], [4.038, 6.706, 10.977], [10.242, 1.927, 10.953], [6.388, 6.367, 6.508], [0.561, 8.237, 12.215], [8.786, 3.986, 9.1], [4.925, 8.612, 6.586], [10.27, 4.454, 9.548], [4.45, 1.598, 9.077], [5.206, 7.167, 7.268], [8.922, 9.716, 11.853], [5.641, 7.363, 8.834], [8.546, 9.056, 5.668], [5.064, 3.532, 13.273], [4.771, 2.083, 7.564], [7.656, 3.997, 5.972], [1.311, 4.595, 10.119], [1.164, 9.407, 5.83], [3.706, 4.853, 8.164], [9.131, 0.048, 6.07], [4.875, 4.896, 9.292], [3.899, 6.18, 7.228], [8.03, 3.37, 10.364], [9.299, 10.493, 7.7], [8.97, 2.737, 11.529], [7.748, 10.41, 14.164], [6.532, 4.414, 13.138], [9.624, 7.906, 7.787], [9.932, 8.692, 11.14], [3.973, 4.707, 12.844], [7.831, 0.119, 12.571], [4.033, 0.011, 11.115], [0.422, 7.996, 5.421], [1.96, 0.835, 9.858], [6.52, 6.012, 11.006], [5.297, 6.287, 10.002], [3.931, 3.467, 7.332], [6.352, 2.299, 7.432], [4.395, 0.877, 6.52], [0.125, 0.099, 5.364], [2.744, 9.601, 5.571], [10.537, 5.42, 16.326], [1.433, 1.058, 14.081], [9.46, 7.758, 6.151], [9.297, 7.255, 10.767], [7.792, 2.586, 6.778], [8.871, 6.288, 5.931], [9.222, 4.03, 12.494], [6.38, 10.359, 11.916], [8.062, 6.612, 13.035], [8.246, 1.367, 5.788], [4.989, 0.59, 12.32], [8.867, 2.793, 7.989], [1.762, 1.119, 12.478], [2.251, 5.004, 8.862], [7.91, 5.144, 8.312], [3.914, 6.326, 12.543], [3.472, 9.816, 8.343], [10.509, 9.408, 9.824], [6.48, 2.855, 16.688], [8.417, 9.64, 18.678], [1.757, 9.549, 22.507], [6.221, 8.672, 15.505], [0.197, 2.054, 14.353], [8.662, 7.339, 16.11], [4.24, 6.533, 16.277], [6.999, 6.051, 22.51], [0.834, 5.817, 18.647], [10.434, 6.754, 14.106], [2.071, 7.799, 20.69], [9.814, 9.554, 22.458], [9.811, 6.058, 22.465], [10.613, 8.897, 17.81], [3.402, 2.779, 18.829], [5.852, 0.801, 22.079], [4.601, 4.308, 20.497], [8.443, 6.054, 20.988], [2.408, 7.743, 18.016], [2.413, 2.483, 17.066], [4.601, 0.801, 20.492], [7.327, 4.303, 20.694], [4.357, 8.015, 15.054], [7.326, 0.802, 20.694], [2.668, 4.265, 16.374], [4.557, 6.061, 22.455], [9.059, 2.46, 18.983], [5.045, 2.938, 14.762], [5.855, 4.303, 22.082], [4.969, 0.684, 18.393], [7.325, 7.803, 20.697], [7.345, 8.355, 17.302], [2.074, 0.801, 20.69], [9.854, 0.802, 20.504], [9.813, 2.552, 22.459], [7.0, 9.553, 22.51], [2.072, 4.305, 20.684], [3.189, 9.55, 20.974], [4.558, 9.554, 22.447], [9.674, 3.129, 15.687], [1.886, 9.392, 16.986], [0.609, 0.801, 22.085], [9.853, 4.305, 20.505], [5.851, 7.802, 22.083], [9.097, 1.193, 16.418], [0.609, 4.302, 22.086], [5.382, 6.803, 13.254], [0.607, 7.8, 22.088], [5.848, 9.408, 18.264], [1.756, 6.047, 22.508], [3.747, 5.801, 18.693], [1.756, 2.554, 22.501], [8.751, 6.223, 18.83], [1.247, 0.745, 17.553], [9.741, 0.676, 18.246], [3.192, 6.052, 20.977], [8.441, 9.553, 20.986], [4.559, 2.553, 22.446], [9.676, 4.376, 18.423], [7.0, 2.552, 22.506], [5.345, 4.262, 17.549], [4.239, 1.522, 16.717], [8.444, 2.552, 20.985], [2.048, 6.008, 16.992], [3.19, 2.554, 20.972], [6.388, 1.994, 18.436], [2.644, 1.677, 14.962], [9.854, 7.799, 20.504], [1.861, 7.684, 15.632], [9.929, 6.109, 12.229], [4.352, 7.958, 18.398], [4.601, 7.801, 20.494], [4.233, 1.509, 15.087], [8.004, 3.907, 13.79], [4.344, 4.223, 18.842], [8.772, 4.882, 14.751], [4.801, 0.197, 13.943], [3.339, 9.781, 18.876], [8.093, 1.689, 12.328], [0.411, 3.126, 17.321], [6.122, 6.917, 17.84], [7.936, 1.066, 15.294], [5.148, 5.745, 17.358], [1.239, 8.181, 13.937], [3.855, 9.28, 16.419], [6.302, 10.202, 14.961], [8.222, 3.887, 17.071], [6.548, 0.805, 16.038], [10.286, 7.363, 18.733]]}, "run_times": ["melt and quench of 2 cells with the learned potential PET-MAD, 64 runs (161 atoms): 1,880 to 5,848 s each on 4 vCPUs (AMD EPYC, Intel Xeon).", "r²SCAN relaxation, 127 runs (161 atoms): 128 to 845 s each on 16 vCPUs (AMD EPYC, Intel Xeon).", "HSE06 single point, 4 runs (161 atoms): 317 to 617 s each on 16 vCPUs (AMD EPYC)."]}